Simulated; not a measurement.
{"formula": "AgGaS2", "space_group": "I-42d", "property": "point defect", "of": {"defect": "interstitial Ga"}, "method": {"name": "r²SCAN supercell at one k-point, searched from several starting structures in PBEsol, corrected for its size, and set against HSE06's band edges", "program": "VASP 6.6.1, with our DFT code for the band edges and the permittivity, and pydefect 0.10.1 for the correction", "known_error": "This sort of defect wasn't checked systematically, but donors' levels deeper than 0.1 eV were 0.4 eV from measured ones on average, and anion vacancies' 0.6 eV; formation energies were 0.5 eV off for Schottky and Frenkel pairs, nearly all in halides, and a like calculation of neutral oxygen vacancies was 0.8 eV off."}, "notes": ["Charges from +3 to +1 were calculated, in a supercell of 48 atoms whose images lie 10.5 Å apart. There, at one mean-value k-point, away from Γ, VASP relaxed 19 defect structures with PBEsol, and then, with r²SCAN, the best at each charge that the defect held. A relaxation stops, often at its first step in the second functional, once it is predicted to gain under 4 meV more in the first or 8 meV in the second, and that gain is counted. One that runs out of steps may have up to 50 meV left. The size correction (after Kumagai and Oba) uses a static permittivity of 9.0 to 9.1 by axis.", "The remaining notes are on the crystal's structure and ground state.", "r²SCAN puts Cu's and Ag's filled d levels too high, so such a compound's gap is typically 0.6 to 1.1 eV too narrow, and can close."], "caution": "Some of these results are doubtful; see the notes after them.", "structure": {"cell": {"a": 5.756, "c": 10.391}, "sites": [["Ag", "4a", 0, 0, 0], ["Ga", "4b", 0, 0, 0.5], ["S", "8d", 0.2893, 0.25, 0.125]], "relaxed_in": "r²SCAN", "starting_structure": "a measured one from the Crystallography Open Database"}, "values": {"host_band_gap_eV": 2.25, "stable_charges": [3, 1], "further_charges_may_be_stable": true, "transition_levels": [{"charges": "+3/+1", "above_valence_band_eV": 0.85, "below_conduction_band_eV": 1.4}], "formation_energy_with_fermi_level_at_valence_band_top_eV": {"+3": -0.47, "+2": 0.63, "+1": 1.24}, "formation_energy_with_fermi_level_in_mid_gap_eV": 2.36, "growth_for_these_energies": {"favours_the_defect": "most", "chemical_potentials_from_elements_at_0_K_eV": {"Ga": -0.57}, "in_equilibrium_with": ["elemental Ag", "solid GaS from the Materials Project"]}, "opposite_growth": {"chemical_potentials_from_elements_at_0_K_eV": {"Ga": -2.29}, "in_equilibrium_with": ["solid AgS₂ (structure by analogy)"], "adds_to_formation_energy_eV": 1.72}, "capture_of_a_carrier": {"charge_before": 3, "captures": "electron", "zero_phonon_line_eV": 1.15, "relaxation_energy_eV": 0.48, "mean_phonon_energy_meV": 21, "huang_rhys_factor": null, "classical_barrier_to_nonradiative_capture_eV": null, "emission_peak_if_radiative_eV": 0.67, "emission_width_at_300_K_eV": 0.38}}, "ground_state": {"method": "r²SCAN", "program": "our DFT code", "energy_above_hull_meV_per_atom": 0, "magnetic_order": "none"}, "notes_on_the_results": {"notes": ["Aligned by the mean electrostatic potential, HSE06's valence-band top lies 0.49 eV below r²SCAN's, and its conduction-band bottom 0.22 eV above r²SCAN's, whose gap is 1.54 eV with the supercell's settings. Unless it is said below, a deep level stays put while those edges move, so its depth changes by that edge's shift.", "The level (+3/+1) takes more than one electron at once (negative U), and there the charge +2 lies 0.24 eV higher.", "At a charge of +3, it has 4 S at 2.34 Å, and one Ag atom has moved 4.0 Å away from it. At a charge of +1, it has 2 S at 2.50 to 2.57 Å, 2 Ag at 2.64 Å and 1 Ga at 2.99 Å, and one Ag atom has moved 1.1 Å away from it.", "From its element at 0 K, whatever else that would form, it costs 0.57 eV less.", "At a charge of +3 the defect can capture an electron from the conduction-band bottom, which frees 1.15 eV. The atoms then move, and give 0.48 eV to phonons, so the emission peaks at 0.67 eV. Of that relaxation, 0.13 eV is the correction for the cell's size, mostly for the ions' polarisation beyond it. The motion and its forces are only those within the cell. By the forces that set off that motion, the phonons' mean energy is 21 meV. That makes the band 0.24 eV wide at half its height in the cold, and 0.38 eV at 300 K. The classical barrier to capture and the Huang–Rhys factor are too sensitive to the small forces that were left on the initial structure to be given. Any error in HSE06's gap passes into these energies. This capture is at the level (+3/+2), 1.10 eV above the valence-band top and 1.15 eV below the conduction-band bottom. That isn't among the levels above, since the state at a charge of +2 misses being stable by 0.24 eV where it comes nearest. In that state, with one unpaired electron and 38% of the atoms' spin on one Ga, it has 4 S at 2.50 to 2.53 Å, and one Ag atom has moved 4.0 Å away from it. Stiff modes rule the phonons' mean energy, so a Huang–Rhys factor made from it would be a lower bound. In our tests in GaN, this method's emission peaks were 0.15 to 0.9 eV too low.", "No run was made at a negative charge, since the search stops where PBEsol shows no level of the defect's own for more electrons, so such a state isn't ruled out. At charges of +3 and +1, seven of the structures began with this Ga exchanged with a nearby Ag. Low-lying results were relaxed at neighbouring charges too. The promising ones were relaxed with r²SCAN too, and were to count only where they lay over 0.05 eV below the best other structure. In VASP's runs with r²SCAN, those led to a lower structure than the rest of the search did, by 0.70 eV at +3 and 0.11 eV at +2. At +3 and +2 this Ga has taken the place of one Ag, and lies 0.02 Å from that site. So the defect is there really Ga on Ag's site, with an interstitial Ag 4.01 Å away. At +3 that Ag has 4 S at 2.60 to 2.83 Å, 2 Ag at 2.69 to 2.81 Å and 1 Ga at 2.84 Å. No barrier between the forms was calculated, so a higher one may persist, with other levels. Not every stable charge has that form, and a level between two forms holds only in equilibrium, since the atoms have to change places. At +1 a structure with this Ga sharing Ag's site and one with it as an ordinary interstitial are about equally low, so which of them the defect takes is uncertain. Once this Ga has the site of one Ag, and that atom lies about 4.3 Å away or more, the two are taken as separate defects, and aren't counted here. Those may together cost less.", "Where this defect's charge is +3 or +2, an atom has left its site, or a carrier lies some way off, so the defect has no clear centre. The size correction's point charge is then put at whichever of several places, among the defect's parts, makes the correction largest. One point charge describes so extended a defect only roughly, so those energies and their levels are less sure.", "No charge more negative than +1 was calculated. The defect may rearrange again to take more carriers, so which of those are stable isn't known.", "These numbers aren't settled, and are only for information. With the Fermi level at the valence-band top, the formation energy came out at 3.45 eV at a charge of 0. Counted from the valence-band top, the runs put the level (+1/0) at 2.22 eV.", "With the Fermi level less than 0.16 eV above the valence-band top its energy is below zero, so it would form until it had pushed the Fermi level back.", "The size correction reaches 2.1 eV, so the energy at a charge of +3 is less sure. Each charge's spin was chosen in PBEsol, at a k-point that splits degenerate levels, so a higher one may be the true one. Only its likeliest places were calculated, so a lower one may have been missed. Only the nearest neighbours are listed, so longer bonds may be left out."]}, "run_times": {"this_property": ["Our DFT code, r²SCAN single point (8 atoms, 75 k-points): 6 s on 4 vCPUs (AMD EPYC).", "Our DFT code, HSE06 single point with band energies (8 atoms, 75 k-points, bands at 1 k-point): 32 s on 16 vCPUs (AMD EPYC).", "Our DFT code, r²SCAN single point with band energies (8 atoms, 5×5×5 k-mesh, bands at 4 k-points): 8 s on 4 vCPUs (AMD EPYC).", "Our DFT code, r²SCAN DFPT Γ-point phonons, permittivity and Born charges with their ground state (8 atoms, 5×5×5 k-mesh, further k-points of its own for the field's response): 34 s on 16 vCPUs (AMD EPYC).", "pydefect, finite-size charge corrections, 27 runs: 1 to 4 s each on 4 vCPUs, summing to 66 s.", "Its runs, timed or not, include those on the perfect crystal, and any on an element, but not those behind its hull of competing phases."]}}